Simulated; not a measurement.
{"fragment": "MoO(C2H5)Cl3", "formula": "MoC2H5OCl3", "face": "Mo(110)", "about": "Part of a network of reactions for the thermal atomic layer deposition of Mo on itself. The slab was cut from the crystal at rev-vdW-DF2's lattice (a = 3.149 Å), and is 6.7 Å thick, with its lowest 50% of atoms held. In rev-vdW-DF2's tests of this slab with Cl, CO and an adatom, a finer k-mesh than the energies' moved an energy of adsorption by up to 0.03 eV (1.5%), a wider cell (where the site was the same) by 0.02 eV (0.8%), and more held layers by 0.02 eV (0.9%), where the percentages are of those energies' mean size. ", "method": "Plane-wave PAW DFT. rev-vdW-DF2 made the structures and vibrations, from starts that learned potentials proposed, and r²SCAN+rVV10, optB88-vdW and RPBE are single points on those structures. optB88-vdW is close kin to rev-vdW-DF2, so their agreement shows little, and RPBE has no dispersion, so it binds large fragments too weakly. A star marks what is adsorbed. Each fragment is alone in its cell on a clean face, where a film that grows is crowded and rough. Energies are electronic, with no zero-point energy unless they say so. The slab is Mo64, with its lowest 32 atoms held, in a cell of 1.12 nm² by 25 Å, with a dipole correction. Its k-mesh is 2×2 shifted for structures and 3×3 for energies, which are extrapolated from a Gaussian smearing of 0.2 eV. Each energy had a search for lower electronic states. rev-vdW-DF2's also tested for a magnet, and the other methods have spin only where it found one. Free molecules and solids were relaxed in rev-vdW-DF2 too, in cells and meshes of their own, and each method has one cutoff for them and the slab. Atoms count as bonded within 1.22 times the sum of their covalent radii plus 0.1 Å, and hollows of different stacking aren't told apart. Wavenumbers are with the slab held still, so by the reduced mass the stretch of a bond to one of its atoms is too low, by up to about half where that atom is much the lighter.", "search": "The learned potential PET-MAD relaxed 112 starts, which were made by docking it at random sites. It then tried 96 changes to the lowest. Another learned potential relaxed 144 more starts. DFT relaxed 5 of the proposed structures.", "known_errors": ["Against 9 binding energies of H, O and small molecules on Ru, Rh and Ir, derived from measurements, the mean absolute error was 0.33 eV (29% of the mean size) in rev-vdW-DF2, 0.49 (43%) in r²SCAN+rVV10, 0.33 (29%) in optB88-vdW and 0.29 (25%) in RPBE. In rev-vdW-DF2, all of them were too strong. RPBE's error is mostly that of NH₃ and two alkanes, which it binds too weakly or not at all. In rev-vdW-DF2, 7 differences between them of over 0.2 eV (0.61 on average) were 25% off, and 100% had the right sign. So rev-vdW-DF2 missed our pass mark (0.2 eV and 25%, with differences under 50% off and 85% right in sign). Trends between faces are barely tested. No measured case had a halogen, a precursor or a large ligand, or was on Mo or a compound.", "In all 26 whole reactions that were checked against tabulated enthalpies (of metal halides, carbonyls and RuO₄), all four methods put the way from the gaseous precursor to the film too far uphill, by a mean 1.6 to 1.9 eV a molecule (47% to 57% of the mean size). Their spread doesn't show this error, and how it's shared among the steps is unknown.", "A random 75 early fragments were searched again, about three times as hard and from another seed. In rev-vdW-DF2 that found a state over 0.1 eV lower (3% of a mean formation energy) in 6 of them, by at most 0.8 eV. The larger ones among them had had about 50 to 65 starts on PET-MAD, where later ones have 112."], "first_starts_that_became_something_else_on_PET-MAD": {"MoO(C2H5)Cl* + 2 Cl*": 55, "MoO(C2H5)Cl2* + Cl*": 33, "Mo(C2H5)Cl* + 2 Cl* + O*": 5, "MoO(C2H5)* + 3 Cl*": 5, "others": 4}, "formation_energy_eV": {"reaction": "Mo(solid) + 2 CH4(g) + 3 HCl(g) + H2O(g) → MoO(C2H5)Cl3* + 4 H2(g)", "rev-vdW-DF2": -4.18, "r²SCAN+rVV10": -4.53, "optB88-vdW": -4.47, "RPBE": -1.63, "range": "2.90 eV, 78% of their mean size (0.35 eV without RPBE)", "signs": "agree"}, "in_rev-vdW-DF2": {"bonded": "Mo to 3 Mo; Cl to 3 Mo; Cl to 2 Mo (×2); O to 2 Mo", "bonds_to_the_slab_Å": {"Mo1–Mo(s)": [2.67, 2.67, 2.84], "Cl9–Mo(s)": [2.53, 2.82, 2.82], "Cl10–Mo(s)": [2.5, 2.57], "Cl11–Mo(s)": [2.56, 2.6], "O12–Mo(s)": [2.08, 2.11]}, "own_bonds_Å": {"Mo1–C2": 2.18, "C2–C5": 1.52, "Mo1–Cl9": 2.56, "Mo1–Cl10": 2.64, "Mo1–Cl11": 2.51, "Mo1–O12": 1.96}, "bader_charge_e": -1.93, "bader_charges_e": {"Mo1": 1.16, "C2": -0.28, "C5": 0.04, "Cl9": -0.59, "Cl10": -0.59, "Cl11": -0.58, "O12": -1.06}, "work_function_eV": {"clean": 4.84, "with_it": 4.5}, "d_band_centre_of_the_bonded_atoms_when_clean_eV": -0.21, "largest_move_of_a_slab_atom_Å": 0.14, "wavenumbers_cm-1": "31 55 70 98 107 121 125 140 153 161 176 204 215 224 231 247 264 294 397 415 509 604 855 904 991 1117 1196 1359 1375 1436 1443 2857 2920 2949 2975 3008", "structure_Å": "Mo1 0.00 0.00 2.17; C2 0.05 0.56 4.27; H3 -0.56 -0.30 4.63; H4 1.09 0.42 4.61; C5 -0.51 1.88 4.79; H6 -1.57 2.02 4.51; H7 0.05 2.74 4.40; H8 -0.45 1.93 5.89; Cl9 2.21 -1.29 2.13; Cl10 1.67 2.04 2.19; Cl11 -2.42 0.67 2.22; O12 -0.74 -1.74 1.64; Mo(s) 1.29 -0.56 -0.11; Mo(s) 0.24 1.97 0.14; Mo(s) -1.58 -0.57 0.09; Mo(s) 2.16 -3.17 0.03; Mo(s) 3.97 -0.63 0.03; Mo(s) 3.06 1.98 0.03; Mo(s) -2.50 2.02 0.06; Mo(s) -0.58 -3.15 0.12"}, "doubts": ["Some of these results are doubtful; see the notes after them."], "notes_on_the_results": {"doubts": ["In DFT 4 of its 5 starts didn't stay whole, and the lowest of those became MoO(C2H5)Cl* + 2 Cl*, so this minimum may be a high and short-lived one, whose energy is no guide to how strongly the face binds it."]}, "run_times": ["a search for a fragment's poses with the learned potential PET-MAD (76 atoms): 752 s on 16 vCPUs (AMD EPYC).", "relaxations with a learned potential, and not DFT (76 atoms): 29 s on one shared H100.", "rev-vdW-DF2 relaxation of a slab, 6 runs (64 to 76 atoms): 29 to 787 s each on 16 vCPUs (AMD EPYC, Intel Xeon).", "rev-vdW-DF2 single point on a slab, with a search for lower electronic states, 3 runs (64 to 76 atoms): 20 to 424 s each on 16 vCPUs (AMD EPYC, Intel Xeon).", "r²SCAN+rVV10 single point on a slab, with a search for lower electronic states, 2 runs (64 to 76 atoms): 166 to 326 s each on 16 vCPUs (AMD EPYC, Intel Xeon).", "optB88-vdW single point on a slab, with a search for lower electronic states, 2 runs (64 to 76 atoms): 41 to 106 s each on 16 vCPUs (AMD EPYC, Intel Xeon).", "RPBE single point on a slab, with a search for lower electronic states, 2 runs (64 to 76 atoms): 45 to 57 s each on 16 vCPUs (AMD EPYC).", "rev-vdW-DF2 force constants of an adsorbate by finite differences in the DFT code, 2 runs (76 atoms): 755 to 1,284 s each on 16 vCPUs (Intel Xeon)."]}